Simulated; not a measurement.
{"material": "amorphous SiO₂/largely crystalline HfO₂ with an oxide layer of 75% In and 25% Mg", "family": "dipole layers between amorphous silica and largely crystalline hafnia", "design": {"dopant": "Mg", "codopant": "In", "share": 75}, "added_cations_1e14_per_cm2": {"In": 5.44, "Mg": 1.81}, "method": "Learned potentials made this structure. NEP89 quenched the two films, and PET-MAD relaxed them, and then, with every mass set to 25 u, melted the middle of the stack at 5000 K, held it at 3200 K for 4.5 ps, cooled it to 1400 K in 9 ps and then to 100 K, and relaxed it. r²SCAN at 500 eV (PAW, Γ point, dipole correction) then relaxed it for up to 12 steps, towards 0.12 eV/Å. Atoms tagged 0 stayed where the potentials put them, and those tagged 2 moved as one body. The undoped stacks' and crystalline oxides' values were calculated beforehand in the DFT code, with the same PAW files. A threshold shift is the vacuum step of a blank, which is the same stack with a layer of HfO₂, less this stack's.", "check_against_measurements": "This method missed its check: for six elements, differences between mean shifts were 0.32 V off, where 0.25 was allowed and predicting no change gives 0.44. That supports a large change's direction, and not its size. The other quantities are unchecked. No measured shift was compared for In.", "limits": "There is no silicon channel, gate metal or fixed charge, and the layer was put at the interface by hand. The potentials have no explicit long-range electrostatics. PET-MAD's energies favour large dipoles more than r²SCAN's do, so it probably exaggerates differences between layers. The slab's free faces can set its gap. The melt's height is fixed by an assumed volume for each oxide, which the added thickness mostly repeats.", "note": "This is one small glass. Its step scatters from glass to glass by 0.6 to 1.2 V, depending on the layer, so only the mean of many is a prediction. A state's shares are as the DFT code divides it among the atoms, and another division would give other shares.", "zero_of_the_shifts": "The blank only adds HfO₂ to HfO₂, which should shift nothing, yet its vacuum step lies 0.26 ± 0.05 V from that of the stack with no layer, for an unknown cause. So the zero of these shifts is unsure by about that much, and those from the blank were mostly more negative than the measured ones.", "threshold_shift_of_all_cells_V": {"mean": -0.276, "standard_error": 0.065, "cells": 128, "mean_from_the_stack_with_no_layer": -0.012}, "r2SCAN": {"vacuum_step_hafnia_less_silica_eV": -0.95, "slab_gap_eV": 3.073, "highest_filled_state_shares": {"O": 0.95, "Si": 0.0, "Hf": 0.05, "In": 0.0, "Mg": 0.0}, "lowest_empty_state_shares": {"O": 0.53, "Si": 0.01, "Hf": 0.09, "In": 0.36, "Mg": 0.01}, "threshold_shift_V": -0.445, "largest_force_left_eV_per_angstrom": 0.065, "dopants": {"In": {"effective_coordination_number": 4.56, "oxygen_bond_angstrom": 2.123, "share_of_its_oxygens_on_Si": 0.52, "share_of_its_oxygens_on_Hf": 0.61}, "Mg": {"effective_coordination_number": 3.53, "oxygen_bond_angstrom": 1.967, "share_of_its_oxygens_on_Si": 0.38, "share_of_its_oxygens_on_Hf": 0.62}}, "Si_O_Si_bridges": 38, "oxygens_on_one_Si": 20, "O_O_bonds": 0}, "structure_from_the_learned_potentials": {"cell_angstrom": [10.5, 10.5, 29.0], "elements": "O O Si O Si O O O O O Si Si O O O O O O O Si O O Si O O O O O Si O O O O Si O Si O Si O O Si O O O Si O O O Si O Si Si Si Si Si O O O O O O O O O Si Si Si Si O Si O Si O O O Hf O O O O O O O Hf Hf O O O O O Hf Hf O O O O O O Hf Hf O O Hf O Hf O O Hf Hf O Hf Hf O O Hf O Hf O O Hf O O O O O O Hf O Hf O O Hf O O O Hf O Hf Hf O O Hf Hf O In In In Mg O In O O O O O In In O O O O Mg O", "tags": "1110110010000111110001001100101010111010100110110100000000110000011111112122121211122221112122111121111112211221122212222121222211221112112221121111111111111111111", "positions_angstrom": [[6.716, 2.45, 13.192], [10.115, 4.201, 9.432], [2.314, 0.455, 9.618], [2.556, 7.418, 8.809], [1.389, 1.617, 12.264], [5.672, 10.048, 17.544], [2.048, 0.667, 7.982], [3.734, 3.728, 6.048], [1.52, 9.586, 9.918], [0.396, 8.59, 7.764], [4.088, 7.032, 8.458], [5.14, 9.681, 6.929], [4.251, 5.845, 7.371], [5.262, 10.345, 12.437], [6.328, 1.303, 10.497], [10.366, 1.349, 12.673], [0.528, 7.252, 10.227], [0.837, 5.973, 12.424], [7.866, 5.01, 7.659], [4.957, 4.532, 6.733], [5.914, 10.472, 8.131], [8.273, 10.466, 9.392], [1.022, 4.642, 8.622], [4.654, 8.32, 7.669], [7.237, 9.078, 13.824], [6.124, 9.197, 10.269], [7.579, 8.41, 7.96], [7.849, 2.363, 8.399], [7.868, 7.96, 14.875], [9.134, 9.117, 5.887], [8.751, 6.703, 14.346], [1.551, 3.405, 7.71], [7.447, 4.314, 9.994], [1.189, 8.236, 9.112], [5.559, 6.19, 17.36], [1.584, 6.241, 11.063], [8.386, 1.965, 17.439], [7.139, 3.821, 8.479], [3.046, 6.819, 11.506], [9.204, 5.132, 5.516], [2.14, 3.336, 14.438], [6.347, 9.361, 5.854], [3.873, 10.435, 6.256], [1.923, 5.088, 9.89], [5.632, 5.984, 15.782], [7.524, 7.031, 5.773], [4.753, 4.721, 11.762], [1.704, 1.573, 10.631], [2.306, 0.413, 6.398], [3.885, 0.247, 10.068], [7.704, 5.474, 6.111], [7.001, 9.549, 8.954], [0.225, 5.644, 5.904], [2.143, 3.384, 6.168], [7.676, 8.526, 6.334], [5.615, 3.677, 7.949], [6.231, 4.824, 5.704], [2.024, 1.841, 5.665], [4.911, 6.546, 9.751], [8.799, 2.255, 10.755], [0.423, 7.21, 5.448], [0.58, 5.734, 7.498], [1.295, 9.807, 5.732], [1.266, 4.502, 5.339], [0.193, 8.676, 6.172], [4.585, 6.264, 11.338], [8.948, 3.891, 10.492], [7.788, 1.459, 9.764], [9.033, 4.432, 12.006], [4.837, 0.63, 16.724], [5.999, 4.083, 18.901], [5.311, 0.033, 10.814], [9.201, 6.873, 21.826], [2.318, 0.511, 13.044], [7.452, 9.626, 23.6], [5.704, 8.337, 23.22], [7.712, 5.908, 19.995], [2.206, 4.353, 21.636], [9.535, 3.584, 14.981], [3.955, 1.943, 23.658], [9.94, 3.118, 19.475], [0.478, 7.118, 15.988], [9.196, 9.64, 18.673], [9.208, 3.094, 23.224], [0.453, 0.509, 22.126], [5.709, 4.345, 21.639], [0.457, 1.943, 23.653], [5.26, 2.113, 17.223], [1.572, 8.928, 18.533], [7.355, 0.496, 19.984], [9.202, 8.338, 23.218], [8.73, 8.14, 19.865], [3.949, 9.627, 23.594], [7.453, 7.185, 23.647], [8.39, 1.054, 14.684], [0.416, 4.68, 17.618], [3.861, 5.684, 19.97], [4.289, 8.13, 19.435], [7.453, 5.754, 22.12], [5.65, 9.728, 19.476], [2.578, 2.511, 18.934], [8.401, 5.023, 17.268], [5.715, 6.223, 19.29], [6.314, 4.553, 15.359], [2.506, 7.233, 19.27], [3.95, 7.187, 23.646], [3.953, 4.382, 23.592], [2.324, 0.039, 14.958], [10.31, 8.792, 17.124], [0.449, 9.628, 23.591], [3.952, 5.756, 22.12], [9.455, 5.018, 19.06], [9.689, 7.174, 18.479], [7.457, 1.941, 23.661], [3.954, 0.509, 22.132], [0.455, 4.384, 23.587], [2.42, 6.683, 15.551], [5.707, 9.596, 21.641], [2.204, 6.876, 21.822], [5.708, 3.091, 23.227], [2.206, 1.623, 21.838], [1.606, 4.807, 15.042], [5.703, 6.87, 21.83], [2.76, 6.621, 17.444], [2.201, 9.599, 21.636], [9.206, 4.348, 21.637], [2.206, 3.095, 23.222], [5.706, 1.62, 21.845], [6.665, 0.559, 13.908], [0.712, 5.748, 20.007], [9.204, 1.624, 21.84], [7.455, 0.506, 22.133], [0.495, 0.634, 20.093], [0.315, 0.858, 17.659], [6.844, 8.1, 19.386], [2.202, 8.339, 23.215], [0.641, 9.87, 15.567], [1.98, 0.525, 18.774], [0.452, 5.758, 22.114], [7.458, 4.382, 23.594], [9.197, 9.599, 21.64], [9.21, 1.232, 19.147], [10.018, 5.239, 16.012], [0.454, 7.188, 23.642], [6.968, 3.455, 17.102], [4.586, 2.684, 19.234], [4.958, 8.407, 13.676], [9.53, 6.12, 12.729], [1.764, 3.12, 12.852], [9.964, 1.663, 15.932], [3.214, 0.389, 16.888], [5.544, 7.152, 12.276], [4.248, 6.012, 14.946], [3.157, 8.566, 14.749], [5.102, 0.392, 15.122], [5.237, 3.901, 13.524], [8.893, 2.657, 13.198], [4.085, 0.582, 19.854], [3.724, 3.135, 14.611], [6.359, 7.336, 15.221], [1.48, 2.039, 15.245], [1.438, 3.851, 19.679], [8.587, 8.663, 16.113]]}, "structure_after_r2SCAN": {"cell_angstrom": [10.5, 10.5, 29.0], "elements": "O O Si O Si O O O O O Si Si O O O O O O O Si O O Si O O O O O Si O O O O Si O Si O Si O O Si O O O Si O O O Si O Si Si Si Si Si O O O O O O O O O Si Si Si Si O Si O Si O O O Hf O O O O O O O Hf Hf O O O O O Hf Hf O O O O O O Hf Hf O O Hf O Hf O O Hf Hf O Hf Hf O O Hf O Hf O O Hf O O O O O O Hf O Hf O O Hf O O O Hf O Hf Hf O O Hf Hf O In In In Mg O In O O O O O In In O O O O Mg O", "tags": "1110110010000111110001001100101010111010100110110100000000110000011111112122121211122221112122111121111112211221122212222121222211221112112221121111111111111111111", "positions_angstrom": [[6.816, 2.493, 13.108], [10.115, 4.201, 9.405], [2.321, 0.454, 9.605], [2.556, 7.418, 8.809], [1.484, 1.671, 12.209], [5.794, 10.019, 17.415], [2.048, 0.667, 7.982], [3.734, 3.728, 6.048], [1.52, 9.589, 9.918], [0.396, 8.59, 7.764], [4.088, 7.032, 8.458], [5.14, 9.681, 6.929], [4.251, 5.845, 7.371], [5.3, 10.327, 12.404], [6.337, 1.296, 10.486], [10.466, 1.426, 12.64], [0.548, 7.246, 10.24], [0.926, 5.959, 12.425], [7.866, 5.01, 7.659], [4.957, 4.532, 6.733], [5.914, 10.472, 8.131], [8.275, 10.466, 9.398], [1.022, 4.642, 8.622], [4.654, 8.32, 7.669], [7.4, 9.113, 13.709], [6.126, 9.187, 10.258], [7.579, 8.41, 7.96], [7.849, 2.363, 8.399], [8.016, 8.013, 14.786], [9.134, 9.117, 5.887], [8.887, 6.748, 14.266], [1.551, 3.405, 7.71], [7.445, 4.32, 9.987], [1.189, 8.236, 9.112], [5.726, 6.213, 17.25], [1.646, 6.238, 11.053], [8.557, 1.979, 17.334], [7.139, 3.821, 8.479], [3.109, 6.833, 11.472], [9.204, 5.132, 5.516], [2.294, 3.35, 14.373], [6.347, 9.361, 5.854], [3.873, 10.435, 6.256], [1.943, 5.087, 9.873], [5.796, 6.015, 15.676], [7.524, 7.031, 5.773], [4.771, 4.694, 11.673], [1.738, 1.615, 10.571], [2.306, 0.413, 6.398], [3.892, 0.23, 10.044], [7.704, 5.474, 6.111], [7.001, 9.549, 8.954], [0.225, 5.644, 5.904], [2.143, 3.384, 6.168], [7.676, 8.526, 6.334], [5.615, 3.677, 7.949], [6.231, 4.824, 5.704], [2.024, 1.841, 5.665], [4.955, 6.56, 9.719], [8.807, 2.272, 10.749], [0.423, 7.21, 5.448], [0.58, 5.734, 7.498], [1.295, 9.807, 5.732], [1.266, 4.502, 5.339], [0.193, 8.676, 6.172], [4.639, 6.249, 11.297], [8.952, 3.908, 10.469], [7.799, 1.463, 9.765], [9.076, 4.497, 11.955], [4.986, 0.631, 16.61], [6.174, 4.086, 18.764], [5.313, 0.027, 10.787], [9.371, 6.841, 21.687], [2.424, 0.543, 12.936], [7.621, 9.594, 23.46], [5.874, 8.305, 23.081], [7.882, 5.882, 19.864], [2.376, 4.321, 21.497], [9.691, 3.609, 14.903], [4.125, 1.911, 23.519], [10.143, 3.105, 19.338], [0.654, 7.153, 15.88], [9.375, 9.63, 18.586], [9.377, 3.062, 23.085], [0.623, 0.477, 21.986], [5.879, 4.313, 21.5], [0.627, 1.911, 23.514], [5.432, 2.103, 17.116], [1.764, 8.924, 18.397], [7.512, 0.486, 19.85], [9.372, 8.306, 23.079], [8.908, 8.118, 19.732], [4.118, 9.595, 23.455], [7.622, 7.154, 23.507], [8.483, 1.094, 14.611], [0.589, 4.692, 17.497], [4.022, 5.649, 19.832], [4.474, 8.09, 19.326], [7.623, 5.722, 21.98], [5.82, 9.698, 19.343], [2.753, 2.5, 18.798], [8.567, 5.031, 17.157], [5.883, 6.216, 19.177], [6.485, 4.593, 15.241], [2.676, 7.22, 19.146], [4.12, 7.156, 23.506], [4.123, 4.351, 23.452], [2.47, 0.044, 14.839], [10.48, 8.823, 17.012], [0.619, 9.596, 23.451], [4.121, 5.724, 21.98], [9.616, 4.995, 18.939], [9.874, 7.169, 18.35], [7.627, 1.909, 23.522], [4.124, 0.477, 21.993], [0.625, 4.352, 23.448], [2.579, 6.694, 15.448], [5.877, 9.564, 21.502], [2.374, 6.844, 21.683], [5.877, 3.059, 23.087], [2.376, 1.591, 21.698], [1.775, 4.822, 14.963], [5.873, 6.838, 21.69], [2.94, 6.6, 17.331], [2.37, 9.567, 21.497], [9.375, 4.316, 21.497], [2.376, 3.063, 23.083], [5.876, 1.588, 21.705], [6.79, 0.591, 13.784], [0.887, 5.748, 19.87], [9.374, 1.592, 21.701], [7.625, 0.474, 21.994], [0.664, 0.624, 19.956], [0.462, 0.808, 17.529], [7.027, 8.087, 19.243], [2.372, 8.308, 23.076], [0.782, 9.888, 15.418], [2.148, 0.518, 18.648], [0.622, 5.726, 21.975], [7.628, 4.35, 23.455], [9.367, 9.567, 21.5], [9.374, 1.227, 19.033], [10.189, 5.27, 15.908], [0.624, 7.156, 23.502], [7.138, 3.461, 16.968], [4.755, 2.689, 19.1], [5.115, 8.419, 13.604], [9.607, 6.212, 12.607], [1.912, 3.156, 12.786], [10.114, 1.652, 15.806], [3.363, 0.401, 16.763], [5.635, 7.089, 12.24], [4.418, 6.034, 14.825], [3.3, 8.581, 14.652], [5.259, 0.404, 15.015], [5.35, 3.956, 13.445], [8.98, 2.723, 13.149], [4.245, 0.554, 19.723], [3.876, 3.134, 14.549], [6.505, 7.388, 15.13], [1.632, 2.055, 15.171], [1.632, 3.873, 19.49], [8.736, 8.701, 16.031]]}, "run_times": ["melt and quench of 2 cells with the learned potential PET-MAD, 64 runs (163 atoms): 2,043 to 5,865 s each on 4 vCPUs (AMD EPYC, Intel Xeon).", "r²SCAN relaxation, 128 runs (163 atoms): 87 to 713 s each on 16 vCPUs (AMD EPYC, Intel Xeon).", "HSE06 single point, 4 runs (163 atoms): 634 to 851 s each on 16 vCPUs (AMD EPYC, Intel Xeon)."]}